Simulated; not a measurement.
{"formula": "Cs2KFeCl6", "space_group": "Fm-3m", "property": "relaxed structure and formation energy", "method": {"name": "r²SCAN+U+rVV10 (U = 2.5 eV on Fe)", "program": "dft", "known_error": "On oxides and halides with a U in our tests, it missed measured formation enthalpies by 0.03 eV per atom and volumes by 2% on average. Its competing phases and elements may have used any of our builds. Put on one zero, their energies agreed within 0.13 meV per atom in nine of ten, but about one magnetic run in fifty ended in another state."}, "notes": ["A learned potential took the relaxation's first steps, and DFT finished it. No distortion of lower symmetry was looked for, except any that an order of spins or orbitals brings, so the crystal may be unstable against one.", "The hull is built from a list of measured and predicted phases of these elements, in the same method. Most of those were relaxed by a learned potential and then loosely by DFT, which in a few left the potential's cell as it was.", "The energies of the metals with a U, and of O₂, F₂ and Cl₂, each have a shift that is fitted to measured formation enthalpies.", "The formation energy is relative to bcc Cs, bcc K, Fe's fitted energy and Cl₂'s fitted energy.", "Our list of phases has no other structure of this formula, so none was compared.", "Its gap is called direct or indirect in the zone of the magnetic cell, which is twice as large as the crystal's primitive cell and folds its bands.", "In our tests on five chlorides and bromides, the gap in r²SCAN with a U was up to 1.5 eV too narrow.", "r²SCAN+U+rVV10 can choose the wrong magnetic order, or give one to a crystal that really has none."], "values": {"formation_energy_eV_per_atom": -1.859, "energy_above_hull_meV_per_atom": 4, "band_gap_eV": 2.56, "gap_is_direct": true, "least_direct_gap_eV": 2.56, "density_g_per_cm3": 3.17, "volume_Å3_per_atom": 30.07, "magnetic_order": "antiferromagnetic", "kind_of_order_is_decided_in_this_method": true, "net_moment_μB_per_formula_unit": 0.0, "dimensions_of_bonding": 3, "is_polar": false, "nearest_neighbours_Å": {"Fe–Cl": 2.39, "K–Cl": 2.93, "Cs–Cl": 3.77}, "neighbours": {"Cs": "12 Cl at 3.77 Å [CsCl₁₂ cuboctahedron]", "K": "6 Cl at 2.93 Å [KCl₆ octahedron]", "Fe": "6 Cl at 2.39 Å [FeCl₆ octahedron]", "Cl": "1 Fe at 2.39 Å, 1 K at 2.93 Å and 4 Cs at 3.77 Å"}, "lowest_mixture_of_other_formulas": [{"formula": "Cs3Fe2Cl9", "space_group": "P6_3/mmc", "share_of_atoms": 0.7, "formation_energy_eV_per_atom": -1.696, "structure_is_from": "the Materials Project"}, {"formula": "KCl", "space_group": "Fm-3m", "share_of_atoms": 0.2, "formation_energy_eV_per_atom": -2.232, "structure_is_from": "the Materials Project"}, {"formula": "CsCl", "space_group": "Pm-3m", "share_of_atoms": 0.1, "formation_energy_eV_per_atom": -2.285, "structure_is_from": "the Materials Project"}], "energy_above_that_mixture_meV_per_atom": 4}, "structure": {"cell": {"a": 10.635}, "sites": [["Cs", "8c", 0.25, 0.25, 0.25], ["K", "4a", 0, 0, 0], ["Fe", "4b", 0.5, 0.5, 0.5], ["Cl", "24e", 0.2754, 0, 0]], "relaxed_in": "r²SCAN+U+rVV10 (U = 2.5 eV on Fe)", "before_relaxation": {"source": "a calculated one from the Open Quantum Materials Database", "space_group": "Fm-3m", "cell": {"a": 10.757}, "sites": [["Cs", "8c", 0.25, 0.25, 0.25], ["K", "4a", 0, 0, 0], ["Fe", "4b", 0.5, 0.5, 0.5], ["Cl", "24e", 0.2767, 0, 0]]}}, "notes_on_the_results": {"notes": ["Occupations of the d shells' natural orbitals, out of 1 for each spin, with U = 2.5 eV on Fe: Fe, majority 1.00 × 5 and minority 0.32 × 2, 0.08 × 3."]}, "run_times": {"relaxation_and_ground_state": ["The learned potential PET-OMat, first guess at the structure, which DFT may not use (10 atoms): 8 s on 4 vCPUs (AMD EPYC).", "r²SCAN+U+rVV10 single point, 8 runs (spin-polarised): from 11 s (10 atoms, 3×3×3 k-mesh) to 28 s (20 atoms, 16 k-points, light settings) on 4 vCPUs (Intel Xeon), summing to 2.3 min.", "r²SCAN+U+rVV10 single point (20 atoms, 64 k-points, spin-polarised): 18 s on 16 vCPUs (Intel Xeon).", "r²SCAN+U+rVV10 relaxation (10 atoms, 3×3×3 k-mesh, spin-polarised, 5 steps): 34 s on 4 vCPUs (Intel Xeon).", "r²SCAN+U+rVV10 single point (10 atoms, 3×3×3 k-mesh, light settings): 24 s on 4 vCPUs (Intel Xeon).", "r²SCAN+U+rVV10 single point (20 atoms, 64 k-points, spin-polarised): 82 s on 16 vCPUs (Intel Xeon).", "r²SCAN+U+rVV10 single point with band energies, 2 runs (20 atoms, 64 k-points, spin-polarised): 10 s (bands at 9 k-points) and 35 s (bands at 26 k-points) on 16 vCPUs.", "Together these used 52 vCPU-minutes."]}}